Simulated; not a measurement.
{"formula": "NaCaF3", "space_group": "Pnma", "property": "spin–orbit splittings at the band edges", "method": {"name": "r²SCAN with spin–orbit coupling", "program": "dft", "known_error": "In our tests on 11 semiconductors with no atom heavier than tellurium, r²SCAN's split-off energies were typically 5% under the measured ones (in Carrier and Wei, arXiv:cond-mat/0403409), while its gaps are usually too narrow, and its spin splittings have had only one test against measurement (Sakano et al., arXiv:1205.3005)."}, "notes": ["The bands, and so the gap, were made self-consistent with spin–orbit coupling, with no atom moved.", "The crystal has an inversion, which with time reversal keeps every level twofold, so no band's spins are split.", "The remaining notes are on the crystal's structure and ground state.", "The gap of a halide in r²SCAN is typically 25 to 35% too narrow, by our tests."], "values": {"r²SCAN_gap_without_the_coupling_eV": 7.42, "r²SCAN_gap_with_the_coupling_eV": 7.42, "valence_top_at": "Γ", "conduction_bottom_at": "Γ", "valence_spin_splitting_meV": 0, "valence_spin_splitting_coefficient_α_eV_Å": 0, "conduction_spin_splitting_meV": 0, "conduction_spin_splitting_coefficient_α_eV_Å": 0}, "structure": {"cell": {"a": 5.959, "b": 8.319, "c": 5.751}, "sites": [["Na", "4c", 0.0515, 0.25, 0.507], ["Ca", "4a", 0, 0, 0], ["F", "4c", 0.4189, 0.25, 0.366], ["F", "8d", 0.1818, 0.5709, 0.323]], "relaxed_in": "r²SCAN", "starting_structure": "a guess, made by putting other elements into another crystal's structure, and relaxing or resizing it with learned potentials"}, "ground_state": {"method": "r²SCAN", "program": "dft", "energy_above_hull_meV_per_atom": 70, "magnetic_order": "none"}, "notes_on_the_results": {"notes": ["Without the coupling, neither edge is a threefold level that lies clear of the other bands, so no split-off energy is given."]}, "run_times": {"this_property": ["r²SCAN+SOC single point with band energies (20 atoms, 36 k-points, with a search for the band edges over many further k-points): 22 s on 16 vCPUs (Intel Xeon)."]}}